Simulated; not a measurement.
{"formula": "WO3", "space_group": "Pbcm", "property": "a calculation that gave no result", "of": {"calculation": "a search for hops in a learned potential", "settings": {"ion": "O", "by": "vacancy"}}, "method": {"name": "a search for hops in a learned potential, for the crystal as relaxed in r²SCAN", "program": "UPET 0.3.1, and the DFT code"}, "notes": ["The remaining notes are on the crystal's structure and ground state.", "A real form can lie above another if it is made at high pressure or temperature. DFT can also misrank two forms, as r²SCAN puts rutile above anatase, and hcp Co above bcc.", "The gap in r²SCAN is typically 20 to 30% too narrow, by our tests."], "caution": "Some of these results are doubtful; see the notes after them.", "structure": {"cell": {"a": 3.874, "b": 7.728, "c": 7.461}, "sites": [["W", "4d", 0.0495, 0.2182, 0.25], ["O", "4c", 0.9957, 0.25, 0], ["O", "4d", 0.005, 0.9905, 0.25], ["O", "4d", 0.4958, 0.7374, 0.25]], "relaxed_in": "r²SCAN", "starting_structure": "a calculated one from the Materials Project"}, "ground_state": {"method": "r²SCAN", "program": "dft", "energy_above_hull_meV_per_atom": 7, "magnetic_order": "none"}, "notes_on_the_results": {"notes": ["No barrier is given for O by vacancies, since the search in the learned potential failed to reach the saddle of a hop that may decide the barrier, and a second search, in PET-OMat, gave no sound path either. So DFT had no sound path to calculate. The search ran in the learned potential PET-MAD, in a supercell of 64 atoms that repeats every 10.7 Å, with the crystal's lattice held. The vacancy and its saddles were then relaxed again in a cell of 320 atoms (15.5 Å), whose energies are given. The potential has no notion of charge. In PET-MAD the perfect supercell is slightly unstable: relaxed from small random shifts, its atoms end up to 0.18 Å from their sites, and its energy falls by 0.8 meV per atom, or 0.05 eV in all. The hops are those of the distorted supercell, with one of each kind standing for the rest. The vacancy is lowest at O2. It is 0.22 eV higher at O3; and 3.84 eV higher when split, with one O between two empty sites, O1 and O1, that lie 3.86 Å apart (that O has 1 W at 1.94 Å and 1 O at 1.50 Å). A plain vacancy at O1 isn't stable. Energies are counted from the vacancy's lowest form. The vacancy's lowest hops are one from O2 to O3, in which 2 atoms move together, by 2.67 and 2.63 Å, with its saddle at 0.51 eV (0.90 in the smaller cell); one from O2 to O3, in which 2 atoms move together, by 2.71 and 2.63 Å, at 0.54 eV (0.95 in the smaller cell); one from O2 to O2, in which 2 atoms move together, by 2.74 and 2.63 Å, at 0.55 eV (0.95 in the smaller cell); another from O2 to O3, in which 2 atoms move together, by 2.71 and 2.63 Å, at 0.56 eV (0.94 in the smaller cell); one from O2 to O3, of 2.72 Å along ⟨210⟩, at 0.58 eV (0.31 in the smaller cell). Of 40 candidate hops, 15 were followed to a saddle. As the potential relaxes them, without DFT, the hops that it followed to a saddle cross the crystal along a at 0.54 eV, which is at best an upper limit. That figure doesn't count as a value. Halfway along, and roughly relaxed by the potential in the smaller cell, 2 hops whose saddles weren't reached lie at 2.09 eV and 2.81 eV. The search broke down there, so that is no result. Every barrier, place, length and energy here, but the perfect crystal's, comes from structures that the learned potential relaxed and DFT didn't. Fixed settings of the search for hops, unless a run says otherwise: BFGS relaxes the defect's forms to 0.015 eV/Å or for 150 steps, whichever comes first. A band starts with 5 to 9 images between its ends, and has springs of 1 eV/Å² and the improved tangent. FIRE moves it to 0.3 eV/Å or for 25 steps, and then, with its top image climbing and looser limits for the others, to 0.04 eV/Å or for 80 steps. A band that passes a resting place is split there. A top image that hasn't settled is then moved on its own, by BFGS. A hop is given up if its ends relax to other places, if over 0.12 eV/Å is left on its top image, or if an atom jumps over 2.2 Å between images. In a larger cell BFGS relaxes each form and saddle to 0.01 eV/Å or for 110 steps, with a saddle kept from moving along its band. Any band still running 120 minutes into the search is stopped, and so is any relaxation at 180 minutes. Within one search, any second potential only recalculates the energies, with no atom moved, and its figures aren't given here.", "In hindsight, the atoms don't move in step in the hop whose moves are 2.74 and 2.63 Å, though they're said to move together. At the top of its path, at least one of them has under a third of the fastest one's pace, for the length of its move.", "The remaining notes are on the crystal's structure and ground state.", "The crystal's relaxation began in space group P2_1/c with 16 atoms in the primitive cell, and ended within 0.03 Å of the higher symmetry of space group Pbcm.", "The crystal lies 7 meV per atom above another structure of this formula, a measured one (COD 2106293) in space group P-1."]}, "run_times": {"this_calculation": ["The learned potential PET-MAD, relaxations and nudged elastic bands for a vacancy's hops (63 atoms, at least 15 paths, minima and saddles relaxed again with 319 atoms): 65 min on 16 vCPUs (AMD EPYC).", "The learned potential PET-OMat, relaxations and nudged elastic bands for a vacancy's hops, unfinished (63 atoms): 13 s on 16 vCPUs (Intel Xeon).", "Together these used 17 vCPU-hours."]}}